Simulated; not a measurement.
{"formula": "Ba3Fe2RuO9", "space_group": "P6_3mc", "property": "Bader charges", "method": {"name": "r²SCAN+U (U = 2.5 eV on Fe), with Bader's analysis of the density", "program": "our DFT code", "known_error": "In our tests on over 100 crystals, our DFT code's and VASP's mean charges of an element differed by 0.01 e in the median, and by about 0.3 e at most, in perchlorates, where our DFT code's match a calculation with all the electrons."}, "notes": ["Sites are numbered by element in the order of the structure's list, and are given only where an element's atoms differ by 0.05 e or more.", "A Bader charge is not an oxidation state: in a salt it's usually smaller, and in an alloy it also counts how the atoms share the space.", "Our own script averages the atoms' charges, and gives any maximum of the density on a bond between two like atoms of a non-metal or metalloid to those atoms.", "Electrons between the atoms, as in an electride, count as an atom's unless the density has a maximum there.", "The remaining notes are on the crystal's structure and ground state.", "r²SCAN+U can choose the wrong magnetic order, or give one to a crystal that really has none."], "caution": "The crystal's structure or ground state is in some doubt; see the notes after the results.", "values": {"mean_charges_e": {"Ba": 1.61, "Fe": 1.88, "Ru": 2.15, "O": -1.19}, "charges_of_unlike_sites_e": {"O1": -1.14, "O2": -1.29, "O3": -1.14}, "mean_basin_volumes_Å3": {"Ba": 21.5, "Fe": 7.5, "Ru": 9.2, "O": 12.5}}, "structure": {"cell": {"a": 5.742, "c": 14.094}, "sites": [["Ba", "2a", 0, 0, 0], ["Ba", "2b", "1/3", "2/3", 0.1564], ["Ba", "2b", "1/3", "2/3", 0.8409], ["Fe", "2a", 0, 0, 0.2418], ["Fe", "2b", "1/3", "2/3", 0.6044], ["Ru", "2b", "1/3", "2/3", 0.4091], ["O", "6c", 0.1711, 0.8289, 0.3352], ["O", "6c", 0.1657, 0.8343, 0.6698], ["O", "6c", 0.485, 0.515, 0.4956]], "relaxed_in": "r²SCAN+U (U = 2.5 eV on Fe)", "starting_structure": "a guess, made by putting other elements into another crystal's structure, and relaxing or resizing it with learned potentials"}, "ground_state": {"method": "r²SCAN+U", "program": "our DFT code", "energy_above_hull_meV_per_atom": 0, "magnetic_order": "antiferromagnetic", "kind_of_order_is_decided_in_this_method": false}, "notes_on_the_results": {"notes": ["The remaining notes are on the crystal's structure and ground state.", "The magnetic order is undecided, since the lowest states are too close to rank with confidence.", "Against the structure on which the magnetic orders were first compared, the lowest one's relaxation shifts atoms by up to 0.06 Å.", "The ground state's Fermi level lies about 0.1 eV below a gap of about 0.7 eV, with 2 holes between them for every 30 atoms.", "The crystal comes out as a metal with its U, which suits insulators: a U favours moments, and an order of charges or orbitals that would open a gap can be missed.", "The ground state leaves out spin–orbit coupling, which is strong on Ru, and can change or remove the moments, and with them the order and any gap."]}, "run_times": {"this_property": ["Our DFT code, r²SCAN+U single point with Bader charges (30 atoms, 324 k-points, spin-polarised): 98 s on 16 vCPUs (AMD EPYC)."]}}